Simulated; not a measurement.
{"material": "Pd₅In₃ with Cu on 4 of 20 Pd sites", "family": "alloyed compounds of solder joints and wire bonds", "design": {"compound": "Pd5In3", "pad_additive": "Cu", "pad_percent": 20, "solder_additive": "none", "solder_percent": 10}, "formula": "Pd4CuIn3", "started_from": "a measured structure of the plain compound (Zeitschrift für Metallkunde 50, 534, 1959; Crystallography Open Database 1539292)", "space_group_of_that_start": "Pbam", "method": "r²SCAN, at 0 K, with the cell and atoms relaxed and without spin–orbit coupling", "check_against_measurements": {"summary": "For plain compounds the change of volume passed its check against diffraction, where differences between two missed by 1.6 percentage points (root mean square, 106 crystals), or 2.1 for those of Fe and Co (19). So did an additive's effect on it in alloys without Fe or Co, missing by 0.8 in 10 series. The heat was compared with calorimetry on 52 crystals, and on 11 additions, whose effects it missed by 3.7 kJ for each mole of atoms, against a bar of 2.5, and the energy above rivals is unchecked.", "properties": {"change of volume": {"bar": "missed, with an error in an additive's effect of 1.01 percentage points in alloys with Fe or Co, the only ones that missed, against a bar of 1 and 1.7 for predicting no change", "least_change_taken_as_resolved": "2.2 percentage points"}, "heat of reaction": {"bar": "missed, with an error in a change of 11 kJ for each mole of atoms, against a bar of 8 and 27 for predicting no change", "least_change_taken_as_resolved": "11.1 kJ/mol of atoms"}}}, "warnings": "The compound is in the lowest of the ordered structures that were tried, which isn't always the one that is known, and it may form only when hot or under pressure. Most measured compounds of Cu, Ni, Fe and Co give out more heat than is calculated, so a positive heat needn't mean that one doesn't form. The rivals are the elements and a list of binary compounds, calculated in the same way, with no solid solutions or ternary compounds. Phonons aren't tested.", "volume_change_on_forming_from_the_solid_elements_percent": -12.15, "heat_of_formation_kJ_per_mole_of_atoms": -46.49, "energy_above_its_rivals_kJ_per_mole_of_atoms": 2.64, "rivals_lowest_mixture_by_shares_of_the_atoms": {"Cu": 0.125, "Pd2In3": 0.208, "Pd5In3": 0.667}, "largest_move_of_an_atom_on_relaxing_angstrom": 0.27, "largest_strain_of_the_cells_shape_percent": 1.7, "passes_the_test_of_stability": true, "test_of_stability": "On relaxing, no atom moves by over 0.6 Å and the cell's shape strains by at most 12%. The crystal also lies at most 5 kJ for each mole of atoms above its rivals, or, if the compound without additives already lies above its own rivals, at most 5 kJ more than that.", "volume_cubic_angstrom_per_atom": 16.466, "density_g_per_cm3": 10.509, "structure_before_relaxing": {"cell_angstrom": [[4.2486, 0.0, 0.0], [0.0, 5.6127, 0.0], [0.0, 0.0, 11.045]], "symbols": ["Pd", "Pd", "Cu", "Pd", "Pd", "Cu", "Pd", "Pd", "Pd", "Pd", "In", "In", "In", "In", "In", "In"], "fractional_positions": [[0.0, 0.75, 0.0], [0.0, 0.25, 0.5], [0.0, 0.84, 0.27], [0.0, 0.66, 0.73], [0.0, 0.34, 0.23], [0.0, 0.16, 0.77], [0.5, 0.93, 0.61], [0.5, 0.57, 0.39], [0.5, 0.43, 0.89], [0.5, 0.07, 0.11], [0.0, 0.75, 0.5], [0.0, 0.25, -0.0], [0.5, 0.91, 0.85], [0.5, 0.59, 0.15], [0.5, 0.41, 0.65], [0.5, 0.09, 0.35]]}, "structure_after_relaxing": {"cell_angstrom": [[4.3195, 0.0, 0.0], [0.0, 5.5438, 0.0], [0.0, 0.0, 11.002]], "symbols": ["Pd", "Pd", "Cu", "Pd", "Pd", "Cu", "Pd", "Pd", "Pd", "Pd", "In", "In", "In", "In", "In", "In"], "fractional_positions": [[0.0, 0.7294, 0.0083], [0.0, 0.2706, 0.5083], [0.0, 0.83272, 0.24589], [-0.0, 0.66891, 0.74526], [0.0, 0.33109, 0.24526], [-0.0, 0.16728, 0.74589], [0.5, 0.95222, 0.61464], [0.5, 0.58773, 0.38622], [0.5, 0.41227, 0.88622], [0.5, 0.04778, 0.11464], [0.0, 0.77031, 0.49769], [0.0, 0.22969, -0.00231], [0.5, 0.90444, 0.86208], [0.5, 0.56095, 0.13991], [0.5, 0.43905, 0.63991], [0.5, 0.09556, 0.36208]]}, "additives_sites": "One ordered arrangement, the lowest that the learned potential PET-MAD found on relaxing candidates. It also gave the starting volume.", "unused_percentage": "Where the design's additive is \"none\", nothing is added, and the percentage beside it has no effect.", "run_times": ["search of arrangements with the learned potential PET-MAD (32 atoms): 90 s on 16 vCPUs (AMD EPYC).", "r²SCAN relaxation of the cell, 2 runs (16 atoms): 330 to 422 s each on 16 vCPUs (AMD EPYC, Intel Xeon).", "r²SCAN bands in the DFT code (16 atoms): 61 s on 16 vCPUs (Intel Xeon)."]}